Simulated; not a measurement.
{"formula": "Cs3TeF8", "space_group": "I-42m", "property": "altermagnetism and spin splitting", "method": {"name": "r²SCAN", "program": "dft", "known_error": "Its classing of a given order agreed with a second analysis for all 137 antiferromagnets in our tests, so it is as sure as the calculated order and structure."}, "notes": ["The values leave out spin–orbit coupling.", "The remaining notes are on the crystal's structure and ground state.", "r²SCAN can choose the wrong magnetic order, or give one to a crystal that really has none."], "caution": "The crystal's structure or ground state is in some doubt; see the notes after the results.", "structure": {"cell": {"a": 7.211, "c": 9.209}, "sites": [["Cs", "2a", 0, 0, 0], ["Cs", "4d", 0, 0.5, 0.25], ["Te", "2b", 0, 0, 0.5], ["F", "8i", 0.1202, 0.1202, 0.3147], ["F", "8i", 0.1945, 0.1945, 0.5645]], "relaxed_in": "r²SCAN", "starting_structure": "a calculated one from the Alexandria database"}, "values": {"is_altermagnet": false, "largest_spin_moment_within_a_sphere_μB": 0.17}, "ground_state": {"method": "r²SCAN", "program": "dft", "energy_above_hull_meV_per_atom": 39, "magnetic_order": "antiferromagnetic"}, "notes_on_the_results": {"notes": ["In the calculated order, spins are parallel out to 4.56 Å, and opposed in all of the F2–F2 pairs at 4.74 Å and in all at 5.03 Å. An element's sites are numbered as they come in the structure. The real crystal's pattern can be another.", "It isn't an altermagnet, since a translation takes one spin's atoms to the other's, which makes the two spins' bands the same at every k-point. None of the orders that were searched is one.", "The remaining notes are on the crystal's structure and ground state.", "Another structure of this formula, one built by analogy with a form of Cs₃BiF₈, in space group P6_3mc, lies 37 meV per atom below the crystal.", "Where a spin is spread over several atoms, as here, the gap in r²SCAN was typically about half of HSE06's in our tests.", "By the formula's charges, its Te has a partly filled s shell, so in the real crystal those ions may split into two valences, and have no moments. In our tests the lowest forms of BaBiO₃, SrBiO₃ and BiO₂ had two Bi sites and no moments."]}}